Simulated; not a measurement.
{"reaction": "[MoO₂(C₆H₄O₂)(OH)(H₂O)]⁻ + C₆H₆O₂ ⇌ [MoO₂(C₆H₄O₂)(C₆H₅O₂)(H₂O)]⁻ + H₂O", "what": "Exchange of hydroxide, oxide or water for C₆H₆O₂, to give Mo(VI) with 2 × catecholate, at a net charge of −1", "ligand": {"name": "catecholate", "as_a_neutral_molecule": "C₆H₆O₂", "SMILES_without_its_movable_protons,_and_with_its_donors_numbered": "[O-:1]c1ccccc1[O-:2]"}, "about": "An equilibrium in water at 25 °C and infinite dilution, of the sort that decides what wet etches, cleans and polishes dissolve and keep in solution. A complex here has one central atom, and is given in its lowest form found, with whatever number of bound waters that has. Ions and ligands are crossed to fill series, so many of these species would really precipitate, polymerise or react further, or form too slowly to be seen, and none of that is considered.", "series": ["Exchange of hydroxide, oxide or water for C₆H₆O₂, to give M(VI) with 2 × catecholate, at a net charge of −1", "Exchange of hydroxide, oxide or water for L, with a charge of 0, to give Mo(VI) with 2 × L, at a net charge of −1", "Exchange of hydroxide, oxide or water for C₆H₆O₂, to give Mo(VI) with n × catecholate, at a net charge of −1", "Exchange of hydroxide, oxide or water for C₆H₆O₂, to give Mo(VI) with 2 × catecholate, at a net charge of q"], "method": {"solvent": "There are two models of the water, both inside a continuum. The fuller one gives each solute 12 explicit outer waters, beyond any that are bound to its centre. The other has no outer waters. The continuum has no hydrogen bonds, and hydrates small or highly charged ions too weakly, so without outer waters a reaction that neutralises charge is often too favourable by many powers of ten.", "structures": "The learned potential OrbMol-v2, with a cheap continuum and corrections from DFT, searched the number of bound waters, the donors, the protons' places, the shape and the conformation. The lowest forms were then relaxed in B3LYP-D4 by PySCF, in C-PCM water with SMD's radii, with def2-SVP on H to F, def2-TZVP on heavier atoms (less the main groups' f functions), and diffuse functions on N, chalcogens and halogens. They were ranked by their free energy in ωB97M-V, the main method, less 8 kJ/mol for each bound water, which is our estimate of its gain from outer waters. The lowest was given outer waters, as were any close second and any likely form with one or two more bound waters, which may last only among outer ones. The lowest of those was then taken, by that method and the potential's vibrations, or by DFT's own where those were in doubt. It's used in every method. The model with no outer waters uses the form from which that cluster was begun, which needn't be its own lowest. Except under its clusters, a species is described below as it is with no outer waters.", "outer_waters": "The learned potential searched about 250 arrangements of the outer waters on that form, and B3LYP-D4 relaxed the whole of the likeliest cluster in which the solute keeps its protons and ligands. Its vibrations are from one-sided differences of DFT's forces, less the potential's estimate of their anharmonic error. A solute X has the chemical potential of X(H₂O)₁₂, less that of (H₂O)₁₂ at a twelfth of the liquid's concentration. One minimum so stands for the liquid's many arrangements. Bound waters may come off as it relaxes, which leaves more than 12 outer ones, and those further ones are subtracted at water's own chemical potential. The solute's conformation isn't searched again among the waters, so it may keep an inner hydrogen bond that they would really open. A free ligand, or an ion with only water's ligands, usually has the mean of two or three independent searches. Any CCSD(T) value with outer waters is ωB97M-V's, plus what CCSD(T) changes in the reaction without them, in which each proton is for this counted as H₃O⁺ less H₂O. There is none if a species has another form among the waters.", "free_energies": "All methods share the terms for nuclear motion: a rigid rotor with B3LYP-D4's unscaled harmonic vibrations, from differences of its forces, with Grimme's free-rotor entropy for modes under about 100 cm⁻¹. Small imaginary wavenumbers, which waters' nearly free turns often give, count as real. The terms include the spin's multiplicity and the symmetry number, which for a complex and its clusters is that of its donors on the nearest ideal polyhedron, halved if it's chiral and its ligand isn't. A linear complex has the whole molecule's, if that is larger. Other forms, conformers and orbital degeneracy aren't counted. Solutes are at 1 mol/L, and water is the pure liquid.", "stand_ins": "So it searched again, with a closed-shell element standing in for the centre, for the forms and outer waters of [MoO₂(C₆H₄O₂)(OH)(H₂O)]⁻, and for the forms and outer waters of [MoO₂(C₆H₄O₂)(C₆H₅O₂)(H₂O)]⁻. DFT relaxed both results with the real element, and the second was taken if it was clearly lower or a new form.", "energies": "Final energies are single points by PySCF, in the def2-TZVPD basis with density fitting, in SMD's continuum of water at 25 °C, with SMD18's radii for Br and I and at least 2 Å for each metal. Elements past Kr have def2's scalar-relativistic core potentials, and there is no other relativity, no spin–orbit coupling and no counterpoise correction. The second continuum is C-PCM, with 1.2 times the van der Waals radii (1.32 Å for H, and at least 2.4 Å for metals) and no surface tensions. The values in a vacuum are on the same structures. There most ions with two or more negative charges don't bind their last electrons, which only the basis holds in.", "water": "With outer waters, a water molecule's chemical potential is the step from (H₂O)₁₂ to (H₂O)₁₃, by the means of about 16 searches of each. Without them, it's that of one molecule in the continuum, at 55.34 mol/L.", "properties": "Charges, spins and Wiberg's bond orders are of ωB97M-V's orbitals in SMD, in intrinsic atomic orbitals that are built on the free atoms' Hartree–Fock orbitals. The frontier levels are that calculation's too, where the lowest empty one is often a diffuse state, and the dipole is about the centre of mass.", "tests": "Of 464 species that were searched again with twice the starts, 13 came out over 14 kJ/mol lower with outer waters, which is 2.5 powers of ten in a constant, and 13 as much higher. The largest fall was 25 kJ/mol. Of 925 searches of outer waters on ions that had several, 1 ended over 25 kJ/mol above their middle one, or the lower of two. Such a stray is left out, but wouldn't be noticed in a complex with a ligand, which nearly always has only one. In 189 reactions with no outer waters, ωB97M-V/def2-QZVPPD was 2.9 kJ/mol from the main method on average (4.2% of their free energies' mean size). In 189 reactions with no outer waters, ωB97M-V by Psi4 was 0.9 kJ/mol from the main method on average (1.3% of their free energies' mean size).", "runs": "The runs below include those on rival forms, whose warnings needn't apply to the forms that are used."}, "results": [{"model": "with 12 outer waters", "equation": "[MoO₂(C₆H₄O₂)(OH)(H₂O)]⁻ + C₆H₆O₂ ⇌ [MoO₂(C₆H₄O₂)(C₆H₅O₂)(H₂O)]⁻ + H₂O", "known_error": "We found too few measured constants of this sort to check it. As a rough guide, this is the check of our binding constants. Against 553 binding constants that were measured, or follow from measured constants, ωB97M-V's values with 12 outer waters were 2.5 powers of ten off on average (50% of their mean size), with a mean error of +1.8.", "scatter": "Independent searches of one solute's outer waters scatter by about 6 kJ/mol, which here is a standard deviation of about 1.5 in the value.", "log₁₀ K of exchange": {"ωB97M-V": 2.0, "PBE0-D3(BJ)": 3.3, "r²SCAN-D4": 3.1}, "agreement": "The 3 methods agree in sign, and span 1.3, or 65% of ωB97M-V's value. They share the structures and the model of the water, whose errors aren't in that spread."}, {"model": "with no outer waters", "equation": "[MoO₂(C₆H₄O₂)(OH)(H₂O)]⁻ + C₆H₆O₂ ⇌ [MoO₂(C₆H₄O₂)(C₆H₅O₂)(H₂O)]⁻ + H₂O", "known_error": "We found too few measured constants of this sort to check it. As a rough guide, this is the check of our binding constants. Against 553 binding constants that were measured, or follow from measured constants, ωB97M-V's values with no outer waters were 9.3 powers of ten off on average (185% of their mean size), with a mean error of +9.3.", "log₁₀ K of exchange": {"ωB97M-V": -0.1, "PBE0-D3(BJ)": 0.8, "r²SCAN-D4": 0.7, "LC-ωPBE-D3(BJ)": 0.4}, "agreement": "The 4 methods differ in sign, and span 0.9. They share the structures and the model of the water, whose errors aren't in that spread.", "in_another_continuum": {"ωB97M-V in C-PCM": 0.1}}], "free_energy's_parts_kJ_per_mol": {"ωB97M-V energy in a vacuum": -62.9, "ωB97M-V SMD solvation": 32.8, "B3LYP-D4 nuclear motion, with spin and symmetry": 30.8, "total with no outer waters": 0.7, "ωB97M-V change to the model with outer waters": -11.9, "total with 12 outer waters": -11.2}, "species": [{"species": "[MoO₂(C₆H₄O₂)(OH)(H₂O)]⁻", "spin": "singlet", "coordination_number": 6, "shape": "distorted octahedral", "opposite_each_other": ["H₂O and O", "O and phenolic O of C₆H₄O₂", "OH and phenolic O of C₆H₄O₂"], "bonds_to_the_centre": [{"donor": "phenolic O of C₆H₄O₂", "B3LYP-D4_lengths_Å": [1.995, 2.102], "ωB97M-V_bond_orders": [0.61, 0.43]}, {"donor": "O", "B3LYP-D4_lengths_Å": [1.718, 1.725], "ωB97M-V_bond_orders": [1.65, 1.64]}, {"donor": "OH", "B3LYP-D4_lengths_Å": [1.93], "ωB97M-V_bond_orders": [0.74]}, {"donor": "H₂O", "B3LYP-D4_lengths_Å": [2.588], "ωB97M-V_bond_orders": [0.11]}], "ωB97M-V_charges_e": {"Mo": 1.86, "C₆H₄O₂": -1.16, "O, on average": -0.68, "OH": -0.43, "H₂O": 0.07}, "most_positive_proton": {"on": "O", "ωB97M-V_charge_e": 0.42, "B3LYP-D4_bond_length_Å": 0.97}, "ωB97M-V_levels_eV": {"highest filled": -7.719, "lowest empty": 0.266}, "ωB97M-V_dipole_D": 8.28, "ωB97M-V_SMD_solvation_energy_kJ_per_mol": -265.7, "B3LYP-D4_zero_point_energy_kJ_per_mol": 341.0, "symmetry_number": 0.5, "searched": {"relaxations by the learned potential": 1056, "constitutions ranked by DFT": 91, "forms that DFT began to relax": 25}, "other_forms": [{"form": "[MoO₂(C₆H₄O₂)(OH)]⁻", "spin": "singlet", "shape": "square pyramidal", "donors": {"phenolic O of C₆H₄O₂": 2, "O": 2, "OH": 1}, "free_energy_above_it_with_no_outer_waters_kJ_per_mol": {"ωB97M-V": -8.7, "PBE0-D3(BJ)": -13.4, "r²SCAN-D4": -6.3, "LC-ωPBE-D3(BJ)": -12.8}}], "forms_compared_with_outer_waters": {"about": "Each is from its own search, and as DFT left it. Their free energies are by ωB97M-V and the learned potential's vibrations, and are unsure by about 10 kJ/mol. ", "forms": [{"form": "[MoO₂(C₆H₄O₂)(OH)(H₂O)]⁻", "spin": "singlet", "shape": "octahedral", "donors": {"phenolic O of C₆H₄O₂": 2, "O": 2, "OH": 1, "H₂O": 1}, "free_energy_kJ_per_mol": 0}, {"form": "[MoO₂(C₆H₄O₂)(OH)]⁻", "spin": "singlet", "shape": "trigonal bipyramidal", "donors": {"phenolic O of C₆H₄O₂": 2, "O": 2, "OH": 1}, "free_energy_kJ_per_mol": 4}]}, "its_clusters_with_outer_waters": [{"hydrogen_bonds_given_to_the_outer_waters": 3, "hydrogen_bonds_taken_from_them": 6, "ωB97M-V_charge_on_them_e": -0.14, "B3LYP-D4_bonds_to_the_centre_Å": {"phenolic O of C₆H₄O₂": [2.021, 2.164], "O": [1.716, 1.722], "OH": [1.898], "H₂O": [2.444]}, "ωB97M-V_chemical_potential_less_that_with_no_outer_waters_kJ_per_mol": 8.6}]}, {"species": "C₆H₆O₂", "spin": "singlet", "the_ligands'_movable_protons_are_on": {"phenolic O": 2}, "most_positive_proton": {"on": "O", "ωB97M-V_charge_e": 0.426, "B3LYP-D4_bond_length_Å": 0.97}, "ωB97M-V_most_negative_donor's_charge_e": -0.57, "ωB97M-V_levels_eV": {"highest filled": -8.312, "lowest empty": 1.026}, "ωB97M-V_dipole_D": 3.54, "ωB97M-V_SMD_solvation_energy_kJ_per_mol": -33.1, "B3LYP-D4_zero_point_energy_kJ_per_mol": 284.4, "symmetry_number": 1, "searched": {"relaxations by the learned potential": 132, "constitutions ranked by DFT": 1, "forms that DFT began to relax": 2}, "its_clusters_with_outer_waters": [{"hydrogen_bonds_given_to_the_outer_waters": 2, "hydrogen_bonds_taken_from_them": 3, "ωB97M-V_charge_on_them_e": 0.05, "ωB97M-V_chemical_potential_less_that_with_no_outer_waters_kJ_per_mol": 5.6}, {"hydrogen_bonds_given_to_the_outer_waters": 2, "hydrogen_bonds_taken_from_them": 3, "ωB97M-V_charge_on_them_e": 0.03, "ωB97M-V_chemical_potential_less_that_with_no_outer_waters_kJ_per_mol": 10.7}, {"hydrogen_bonds_given_to_the_outer_waters": 2, "hydrogen_bonds_taken_from_them": 3, "ωB97M-V_charge_on_them_e": 0.04, "ωB97M-V_chemical_potential_less_that_with_no_outer_waters_kJ_per_mol": 4.7}]}, {"species": "[MoO₂(C₆H₄O₂)(C₆H₅O₂)(H₂O)]⁻", "spin": "singlet", "coordination_number": 6, "shape": "distorted octahedral", "opposite_each_other": ["H₂O and O", "O and phenolic O of C₆H₄O₂", "phenolic O of C₆H₄O₂ and phenolic O of C₆H₅O₂"], "bonds_to_the_centre": [{"donor": "phenolic O of C₆H₅O₂", "B3LYP-D4_lengths_Å": [1.926], "ωB97M-V_bond_orders": [0.68]}, {"donor": "phenolic O of C₆H₄O₂", "B3LYP-D4_lengths_Å": [1.993, 2.117], "ωB97M-V_bond_orders": [0.61, 0.4]}, {"donor": "O", "B3LYP-D4_lengths_Å": [1.717, 1.723], "ωB97M-V_bond_orders": [1.68, 1.65]}, {"donor": "H₂O", "B3LYP-D4_lengths_Å": [2.492], "ωB97M-V_bond_orders": [0.14]}], "ωB97M-V_charges_e": {"Mo": 1.85, "C₆H₅O₂": -0.54, "C₆H₄O₂": -1.08, "O, on average": -0.66, "H₂O": 0.09}, "the_ligands'_movable_protons_are_on": {"phenolic O": 1}, "most_positive_proton": {"on": "O", "ωB97M-V_charge_e": 0.423, "B3LYP-D4_bond_length_Å": 0.97}, "ωB97M-V_levels_eV": {"highest filled": -7.847, "lowest empty": 0.191}, "ωB97M-V_dipole_D": 9.07, "ωB97M-V_SMD_solvation_energy_kJ_per_mol": -235.2, "B3LYP-D4_zero_point_energy_kJ_per_mol": 569.7, "symmetry_number": 0.5, "searched": {"relaxations by the learned potential": 528, "constitutions ranked by DFT": 52, "forms that DFT began to relax": 18}, "other_forms": [{"form": "[MoO₂(C₆H₄O₂)(C₆H₅O₂)]⁻", "spin": "singlet", "shape": "trigonal bipyramidal", "donors": {"phenolic O of C₆H₅O₂": 1, "phenolic O of C₆H₄O₂": 2, "O": 2}, "the_ligands'_movable_protons_are_on": {"phenolic O": 1}, "free_energy_above_it_with_no_outer_waters_kJ_per_mol": {"ωB97M-V": -3.1, "PBE0-D3(BJ)": -7.3, "r²SCAN-D4": 1.2, "LC-ωPBE-D3(BJ)": -6.8}}, {"form": "[MoO(C₆H₄O₂)₂(OH)]⁻", "spin": "singlet", "shape": "octahedral", "donors": {"phenolic O of C₆H₄O₂": 4, "O": 1, "OH": 1}, "free_energy_above_it_with_no_outer_waters_kJ_per_mol": {"ωB97M-V": 12.0, "PBE0-D3(BJ)": 4.1, "r²SCAN-D4": -9.7, "LC-ωPBE-D3(BJ)": 20.3}}], "B3LYP-D4_harmonic_wavenumbers_cm⁻¹": "27 50 54 78 102 140 153 167 181 189 208 222 233 237 246 261 279 312 352 366 368 378 462 470 495 516 536 552 566 573 578 583 612 636 641 750 760 762 766 784 817 834 872 874 880 883 897 933 950 963 995 1003 1034 1051 1107 1112 1145 1147 1219 1226 1275 1282 1289 1297 1334 1379 1416 1481 1495 1509 1520 1589 1630 1632 1634 1649 3142 3175 3179 3185 3187 3192 3194 3199 3202 3755 3834", "B3LYP-D4_atoms_Å": "Mo 0.000 0.000 0.000; O -1.417 -0.922 -0.924; C -1.753 -1.331 -2.169; C -2.671 -0.591 -2.924; C -3.070 -1.031 -4.189; C -2.541 -2.219 -4.706; C -1.613 -2.954 -3.965; C -1.202 -2.522 -2.698; O -0.293 -3.263 -2.013; H -3.072 0.329 -2.492; H -3.792 -0.447 -4.765; H -2.845 -2.574 -5.694; H -1.183 -3.877 -4.362; O 0.875 -1.927 -0.067; C 2.193 -1.988 0.181; C 2.976 -3.144 0.161; C 4.345 -3.041 0.456; C 4.920 -1.802 0.759; C 4.138 -0.635 0.769; C 2.778 -0.737 0.478; O 1.923 0.307 0.428; H 2.516 -4.107 -0.075; H 4.964 -3.942 0.449; H 5.987 -1.735 0.987; H 4.574 0.341 0.996; O -0.197 1.630 -0.523; O 1.022 -0.134 -2.268; O -0.659 -0.048 1.584; H 0.110 -2.767 -1.246; H 1.282 -1.031 -2.531; H 0.437 0.175 -2.978", "its_clusters_with_outer_waters": [{"hydrogen_bonds_given_to_the_outer_waters": 2, "hydrogen_bonds_taken_from_them": 6, "ωB97M-V_charge_on_them_e": -0.17, "B3LYP-D4_bonds_to_the_centre_Å": {"phenolic O of C₆H₅O₂": [1.916], "phenolic O of C₆H₄O₂": [1.995, 2.112], "O": [1.723, 1.733], "H₂O": [2.389]}, "ωB97M-V_chemical_potential_less_that_with_no_outer_waters_kJ_per_mol": -5.4}], "the_first_cluster's_B3LYP-D4_atoms_Å": "Mo 0.000 0.000 0.000; O -1.554 -0.660 -0.906; C -1.954 -1.029 -2.144; C -2.768 -0.174 -2.896; C -3.201 -0.547 -4.172; C -2.813 -1.785 -4.700; C -2.005 -2.645 -3.951; C -1.570 -2.283 -2.671; O -0.807 -3.156 -1.964; H -3.045 0.789 -2.463; H -3.836 0.128 -4.749; H -3.142 -2.086 -5.697; H -1.699 -3.616 -4.349; O 0.534 -2.043 -0.027; C 1.833 -2.323 0.166; C 2.414 -3.590 0.094; C 3.796 -3.712 0.312; C 4.579 -2.586 0.593; C 3.998 -1.310 0.659; C 2.627 -1.191 0.444; O 1.943 -0.022 0.452; H 1.794 -4.461 -0.129; H 4.261 -4.700 0.261; H 5.653 -2.696 0.759; H 4.598 -0.422 0.871; O 0.035 1.665 -0.477; O 0.988 -0.254 -2.160; O -0.652 0.051 1.594; H -0.327 -2.730 -1.191; H 1.521 -1.051 -2.428; H 0.507 0.018 -2.977; O 2.587 -2.134 -3.199; H 2.141 -3.005 -3.305; H 2.514 -1.688 -4.074; O -0.500 2.861 -3.005; H 0.328 3.394 -3.045; H -0.430 2.421 -2.132; O 1.392 4.020 -0.010; H 0.839 3.226 -0.181; H 1.065 4.359 0.857; O 3.525 2.249 0.272; H 2.860 2.974 0.243; H 2.985 1.451 0.464; O 0.388 4.643 2.469; H -0.172 5.433 2.511; H -0.236 3.882 2.575; O 1.995 4.099 -2.760; H 1.835 4.308 -1.815; H 2.433 3.209 -2.726; O 2.230 -0.549 -5.451; H 1.401 -0.082 -5.196; H 2.030 -0.976 -6.297; O 1.184 -4.524 -3.298; H 0.876 -4.769 -4.184; H 0.403 -4.113 -2.862; O -0.076 0.677 -4.527; H -0.269 1.538 -4.066; H -0.942 0.277 -4.705; O 3.127 1.618 -2.431; H 2.383 0.985 -2.329; H 3.398 1.815 -1.505; O -1.334 2.503 2.758; H -2.192 2.724 2.366; H -1.085 1.646 2.344; O 3.612 5.984 -3.950; H 3.059 5.299 -3.500; H 4.480 5.916 -3.524"}], "run_times": ["a search by a learned potential (OrbMol-v2, with a cheap continuum), with single points by B3LYP-D4 in C-PCM water in PySCF, 3 runs (3 to 26 atoms): 18 to 613 s each on 8 vCPUs (AMD EPYC).", "relaxation of the likeliest forms by B3LYP-D4 in C-PCM water, in PySCF, 6 runs (17 to 20 atoms): 106 to 922 s each on 8 vCPUs (AMD EPYC, Intel Xeon).", "a search by a learned potential (OrbMol-v2, with a cheap continuum), with single points and forces by B3LYP-D4 in C-PCM water in PySCF, 2 runs (26 atoms): 651 to 973 s each on 8 vCPUs (AMD EPYC, Intel Xeon).", "a search by a learned potential (OrbMol-v2, with a cheap continuum and a closed-shell stand-in for the centre), with single points by B3LYP-D4 in C-PCM water in PySCF (26 atoms): 433 s on 8 vCPUs (Intel Xeon).", "a search by a learned potential (OrbMol-v2, with a cheap continuum and a closed-shell stand-in for the centre), with single points and forces by B3LYP-D4 in C-PCM water in PySCF, 2 runs (26 atoms): 665 to 1,014 s each on 8 vCPUs (AMD EPYC, Intel Xeon).", "relaxation of the likeliest forms by B3LYP-D4 in C-PCM water, in PySCF, 2 runs (3 to 14 atoms): 17 to 51 s each on 4 vCPUs (AMD EPYC).", "vibrations by B3LYP-D4 in C-PCM water, in PySCF, 2 runs (3 to 14 atoms): 5 to 352 s each on 4 vCPUs (AMD EPYC).", "def2-TZVPD single points in PySCF, in four functionals in SMD water, and in ωB97M-V also in C-PCM and a vacuum, 11 runs (3 to 20 atoms): 11 to 1,300 s each on 4 vCPUs (AMD EPYC, Intel Xeon).", "vibrations by B3LYP-D4 in C-PCM water, in PySCF, 4 runs (17 to 28 atoms): 299 to 1,785 s each on 16 vCPUs (AMD EPYC).", "a search for forms with more bound waters by a learned potential (OrbMol-v2, with a cheap continuum), with single points by B3LYP-D4 in C-PCM water in PySCF, 2 runs (23 to 34 atoms): 73 to 232 s each on 8 vCPUs (AMD EPYC).", "a search of outer waters by a learned potential (OrbMol-v2, with a cheap continuum), 7 runs (50 to 67 atoms): 992 to 1,969 s each on 32 vCPUs (AMD EPYC).", "relaxation with outer waters by B3LYP-D4 in C-PCM water, in PySCF, 7 runs (50 to 56 atoms): 470 to 2,476 s each on 16 vCPUs (AMD EPYC, Intel Xeon).", "a search of outer waters by a learned potential (OrbMol-v2, with a cheap continuum), with a closed-shell stand-in for the centre, 4 runs (53 to 67 atoms): 1,470 to 1,943 s each on 32 vCPUs (AMD EPYC).", "def2-TZVPD single points in PySCF, in three functionals in SMD water, 2 runs (53 to 56 atoms): 841 to 1,294 s each on 32 vCPUs (AMD EPYC).", "vibrations with outer waters by B3LYP-D4 in C-PCM water, in PySCF, 14 runs (50 to 67 atoms): 1,084 to 4,471 s each on 32 vCPUs (AMD EPYC, Intel Xeon).", "def2-TZVPD single points in PySCF, in three functionals in SMD water, 3 runs (50 atoms): 753 to 996 s each on 16 vCPUs (AMD EPYC, Intel Xeon).", "a search by a learned potential (OrbMol-v2, with a cheap continuum), with single points and forces by B3LYP-D4 in C-PCM water in PySCF (37 atoms): 2,563 s on 16 vCPUs (AMD EPYC).", "relaxation of the likeliest forms by B3LYP-D4 in C-PCM water, in PySCF, 2 runs (31 atoms): 1,191 to 1,787 s each on 16 vCPUs (Intel Xeon).", "a search by a learned potential (OrbMol-v2, with a cheap continuum and a closed-shell stand-in for the centre), with single points and forces by B3LYP-D4 in C-PCM water in PySCF (37 atoms): 2,909 s on 16 vCPUs (Intel Xeon).", "def2-TZVPD single points in PySCF, in four functionals in SMD water, and in ωB97M-V also in C-PCM and a vacuum, 2 runs (31 atoms): 903 to 1,143 s each on 16 vCPUs (AMD EPYC, Intel Xeon).", "def2-TZVPD single points in PySCF, in four functionals in SMD water, and in ωB97M-V also in C-PCM and a vacuum, 2 runs (28 atoms): 1,263 to 1,825 s each on 8 vCPUs (AMD EPYC, Intel Xeon).", "vibrations by B3LYP-D4 in C-PCM water, in PySCF (31 atoms): 1,091 s on 32 vCPUs (AMD EPYC).", "relaxation with outer waters by B3LYP-D4 in C-PCM water, in PySCF, 4 runs (64 to 67 atoms): 1,298 to 2,199 s each on 32 vCPUs (AMD EPYC, Intel Xeon).", "def2-TZVPD single points in PySCF, in three functionals in SMD water, 2 runs (64 to 67 atoms): 1,657 to 1,805 s each on 60 vCPUs (Intel Xeon)."]}